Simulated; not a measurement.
{"formula": "CoHfF6", "space_group": "R-3", "property": "phonon spectrum", "method": {"name": "harmonic phonons by finite displacements in r²SCAN+U", "program": "The DFT code for the forces and phonopy 4.13 for the interpolation, with our own scripts for the force constants and sums", "known_error": "In our tests of r²SCAN on magnetic insulators, mostly with a U, the highest optical frequency at Γ, without any longitudinal shift, was typically 1% from the measured one and at worst 35% (17 crystals), and the entropy, which lacks the spins' part, up to 22% too low (4)."}, "notes": ["The force constants are from frozen waves at 8 distinct wavevectors, on a superlattice that is at least 10 Å across.", "Its magnetic state has less symmetry than its space group, as has any distortion that comes with it, which can split modes, and where it makes two kinds of one named point, the softer is listed.", "The LO–TO splitting is from Born charges and ε∞ found by perturbation theory with PBEsol+U, on the crystal as relaxed in PBEsol+U, with a U of 3.32 eV on Co, so the longitudinal modes and the highest frequency are less sure than the rest.", "The sums over the modes are given whether or not the crystal survives to each temperature, and leave out anharmonicity, thermal expansion and the spins' part.", "An instability between the calculated wavevectors could be missed, as could a weak one to a uniform strain.", "The Debye temperature is that of a Debye spectrum with the same mean frequency, and can lie far from the usual one, which rests on the sound waves.", "The dispersion's lines are in the reciprocal axes of the conventional cell, and run from Γ up to the wave that doubles the primitive cell. A point with * is interpolated, which is least sure for the lowest branches, and can make a real mode imaginary. At ζ = 0 the longitudinal modes have their shift for that direction. The moments make some equivalent directions unlike. Each line is only one of those, and its indices don't say which.", "Wavevectors q are in the reciprocal axes of the conventional cell.", "The values leave out spin–orbit coupling.", "The remaining notes are on the crystal's structure and ground state.", "In our tests on five chlorides and bromides, the gap in r²SCAN with a U was up to 1.5 eV too narrow. We have tested no fluoride, whose gap may be several eV too narrow.", "r²SCAN+U can choose the wrong magnetic order, or give one to a crystal that really has none."], "values": {"has_imaginary_modes": false, "highest_frequency_cm-1": 651, "optical_frequencies_at_gamma_cm-1": [86, 86, 134, 134, 160, 163, 169, 175, 175, 246, 262, 262, 271, 287, 287, 487, 494, 494, 495, 495, 651], "frequencies_at_zone_boundary_cm-1": {"q = (0, 1/2, 1)": [43, 52, 76, 101, 130, 134, 136, 153, 158, 159, 189, 199, 205, 231, 266, 286, 305, 330, 489, 494, 496, 499, 595, 629], "q = (1/2, 0, 1/2)": [66, 79, 87, 107, 108, 121, 122, 161, 178, 189, 200, 205, 225, 228, 257, 262, 283, 314, 457, 459, 520, 526, 616, 642], "q = (0, 0, 3/2)": [81, 81, 95, 100, 100, 131, 145, 145, 182, 197, 197, 214, 224, 224, 246, 286, 286, 286, 458, 458, 526, 526, 622, 640]}, "dispersion_cm-1": {"(ζ, 0, 0)": {"ζ = 0": [0, 0, 0, 86, 86, 134, 137, 160, 163, 169, 175, 199, 246, 262, 262, 271, 287, 311, 487, 494, 494, 495, 626, 651], "ζ = 3/8*": [54, 60, 76, 96, 114, 123, 133, 147, 173, 184, 187, 210, 224, 232, 257, 277, 288, 316, 464, 470, 513, 517, 616, 644], "ζ = 3/4*": [55, 75, 89, 101, 110, 128, 138, 157, 168, 180, 196, 205, 226, 232, 253, 277, 291, 309, 458, 489, 492, 528, 617, 637], "ζ = 9/8*": [60, 66, 84, 98, 106, 133, 145, 150, 170, 179, 191, 214, 231, 236, 248, 285, 289, 296, 465, 469, 517, 519, 619, 641], "ζ = 3/2": [43, 52, 76, 101, 130, 134, 136, 153, 158, 159, 189, 199, 205, 231, 266, 286, 305, 330, 489, 494, 496, 499, 595, 629]}, "(ζ, ζ, 0)": {"ζ = 0": [0, 0, 0, 86, 86, 134, 137, 160, 163, 169, 175, 199, 246, 262, 262, 271, 287, 311, 487, 494, 494, 495, 626, 651], "ζ = 1/6*": [33, 56, 61, 94, 102, 128, 135, 156, 164, 176, 186, 213, 234, 238, 252, 274, 292, 314, 462, 490, 494, 518, 619, 647], "ζ = 1/4*": [50, 72, 87, 100, 110, 120, 139, 148, 164, 182, 195, 216, 225, 231, 237, 274, 300, 316, 457, 489, 494, 522, 615, 640], "ζ = 1/3*": [63, 73, 83, 105, 117, 126, 137, 146, 163, 177, 191, 209, 224, 231, 239, 276, 308, 319, 462, 489, 496, 518, 609, 632], "ζ = 1/2": [43, 52, 76, 101, 130, 134, 136, 153, 158, 159, 189, 199, 205, 231, 266, 286, 305, 330, 489, 494, 496, 499, 595, 629]}, "(0, 0, ζ)": {"ζ = 0": [0, 0, 0, 86, 86, 134, 134, 161, 163, 175, 175, 219, 246, 262, 262, 278, 287, 287, 494, 494, 495, 495, 621, 651], "ζ = 3/8*": [26, 26, 33, 90, 90, 136, 136, 157, 164, 177, 177, 224, 242, 258, 258, 280, 287, 287, 480, 480, 507, 507, 621, 649], "ζ = 3/4*": [51, 51, 63, 98, 98, 139, 139, 149, 168, 181, 181, 232, 233, 247, 247, 284, 287, 287, 468, 468, 518, 518, 621, 646], "ζ = 9/8*": [71, 71, 85, 102, 102, 138, 143, 143, 176, 190, 190, 221, 233, 233, 243, 286, 287, 287, 461, 461, 524, 524, 621, 642], "ζ = 3/2": [81, 81, 95, 100, 100, 131, 145, 145, 182, 197, 197, 214, 224, 224, 246, 286, 286, 286, 458, 458, 526, 526, 622, 640]}}, "density_of_states": {"bin_width_cm-1": 40, "percent_of_modes": [1, 9, 11, 13, 13, 11, 7, 9, 1, 0, 0, 6, 9, 2, 0, 7, 1]}, "mean_frequency_cm-1": 266, "mean_frequency_by_element_cm-1": {"Co": 225, "Hf": 164, "F": 290}, "debye_temperature_of_the_mean_frequency_K": 510, "widest_gap_cm-1": 127, "branch_groups": [{"branches": 18, "range_cm-1": [0, 330], "kinetic_energy_percent": {"F": 69, "Co": 16, "Hf": 15}}, {"branches": 4, "range_cm-1": [457, 528], "kinetic_energy_percent": {"F": 93}}, {"branches": 2, "range_cm-1": [595, 651], "kinetic_energy_percent": {"F": 95}}], "zero_point_energy_meV_per_atom": 49.5, "vibrational_free_energy_meV_per_atom": {"50 K": 49, "100 K": 46, "200 K": 32, "298 K": 9, "600 K": -101, "1000 K": -305}, "vibrational_entropy_J_per_K_mol_atoms": {"50 K": 2.6, "100 K": 8.3, "200 K": 18.6, "298 K": 26.5, "600 K": 42.4, "1000 K": 54.8}, "isochoric_heat_capacity_J_per_K_mol_atoms": {"50 K": 5.1, "100 K": 11.6, "200 K": 18.2, "298 K": 21.1, "600 K": 23.8, "1000 K": 24.5}, "isochoric_specific_heat_at_298_K_J_per_g_K": 0.481, "mean_on_site_force_constant_N_per_m": {"Co": 208, "Hf": 495, "F": 130}, "rms_displacement_along_one_axis_at_298_K_Å": {"Co": 0.091, "Hf": 0.087, "F": 0.134}, "rms_displacement_along_one_axis_at_0_K_Å": {"Co": 0.042, "Hf": 0.032, "F": 0.069}, "rms_displacement_by_axis_at_298_K_Å": {"Co": {"c": 0.091, "perpendicular to c": 0.091}, "Hf": {"c": 0.084, "perpendicular to c": 0.089}, "F": {"c": 0.137, "perpendicular to c": 0.132}}}, "structure": {"cell": {"a": 5.443, "c": 13.874}, "sites": [["Co", "3a", 0, 0, 0], ["Hf", "3b", 0, 0, 0.5], ["F", "18f", 0.004, 0.4071, 0.2499]], "relaxed_in": "r²SCAN+U (U = 2.3 eV on Co)", "starting_structure": "a calculated one from the Alexandria database"}, "ground_state": {"method": "r²SCAN+U", "program": "dft", "energy_above_hull_meV_per_atom": 15, "magnetic_order": "antiferromagnetic"}, "notes_on_the_results": {"notes": ["The optical frequencies at Γ are without the shift of the longitudinal modes, which takes none above the highest.", "The zone's boundary is listed only where a wave doubles the cell. The softest mode there has 55% of its kinetic energy on Hf, 26% on F and 19% on Co.", "The forces are those of its calculated antiferromagnetic order at 0 K."]}, "run_times": {"this_property": ["r²SCAN+U single point, 124 runs (spin-polarised): from 11 s (16 atoms, 48 k-points) to 71 s (32 atoms, 24 k-points) on 16 vCPUs, summing to 79 min.", "PBEsol+U single point, 4 runs (16 atoms, spin-polarised): from 13 s (24 k-points, light settings) to 22 s (48 k-points) on 4 vCPUs (AMD EPYC), summing to 70 s.", "PBEsol+U single point (16 atoms, 168 k-points, spin-polarised): 43 s on 16 vCPUs (AMD EPYC).", "PBEsol+U search for the lowest filling of the orbitals, 2 runs (16 atoms, 12 k-points, spin-polarised, light settings): 7 s to 2.2 min each on 4 vCPUs (AMD EPYC).", "PBEsol+U relaxation (16 atoms, 48 k-points, spin-polarised, 9 steps): 25 s on 16 vCPUs (AMD EPYC).", "PBEsol+U single point with band energies, 2 runs (16 atoms, 168 k-points, spin-polarised): 16 s (bands at 28 k-points) and 50 s (bands at 155 k-points) on 16 vCPUs (AMD EPYC).", "PBEsol+U DFPT permittivity and Born charges with their ground state (16 atoms, 32 k-points, further k-points of its own for the field's response, spin-polarised): 1.9 min on 16 vCPUs (AMD EPYC).", "phonopy, phonon spectrum and thermal properties from given force constants (8 atoms): 4 s on 4 vCPUs (AMD EPYC).", "phonopy, phonon density of states from given force constants (8 atoms): 3 s on 4 vCPUs (AMD EPYC).", "phonopy, phonon dispersion from given force constants (8 atoms): 2 s on 4 vCPUs (AMD EPYC).", "Together these used 23 vCPU-hours."]}}